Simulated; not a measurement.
{"formula": "Sc5SbTe5", "space_group": "C2/m", "property": "Bader charges", "method": {"name": "r²SCAN+rVV10, with Bader's analysis of the density", "program": "our DFT code", "known_error": "In our tests on over 100 crystals, our DFT code's and VASP's mean charges of an element differed by 0.01 e in the median, and by about 0.3 e at most, in perchlorates, where our DFT code's match a calculation with all the electrons."}, "notes": ["Sites are numbered by element in the order of the structure's list, and are given only where an element's atoms differ by 0.05 e or more.", "A Bader charge is not an oxidation state: in a salt it's usually smaller, and in an alloy it also counts how the atoms share the space.", "Our own script averages the atoms' charges, and gives any maximum of the density on a bond between two like atoms of a non-metal or metalloid to those atoms.", "Electrons between the atoms, as in an electride, count as an atom's unless the density has a maximum there.", "The values leave out spin–orbit coupling."], "structure": {"cell": {"a": 13.011, "b": 5.853, "c": 8.223, "beta": 108.33}, "sites": [["Sc", "2a", 0, 0, 0], ["Sc", "4i", 0.3366, 0, 0.1689], ["Sc", "4i", 0.3376, 0, 0.6685], ["Sb", "2b", 0, 0.5, 0], ["Te", "2d", 0, 0.5, 0.5], ["Te", "4i", 0.1654, 0, 0.3364], ["Te", "4i", 0.1667, 0, 0.8306]], "relaxed_in": "r²SCAN+rVV10", "starting_structure": "a calculated one from the Alexandria database"}, "values": {"mean_charges_e": {"Sc": 1.6, "Sb": -1.69, "Te": -1.27}, "charges_of_unlike_sites_e": {"Te1": -1.2, "Te2": -1.28, "Te3": -1.29}, "mean_basin_volumes_Å3": {"Sc": 12.1, "Sb": 38.0, "Te": 39.7}}, "ground_state": {"method": "r²SCAN+rVV10", "program": "our DFT code", "energy_above_hull_meV_per_atom": 25, "magnetic_order": "none"}, "run_times": {"this_property": ["Our DFT code, r²SCAN+rVV10 single point with Bader charges (11 atoms, 288 k-points): 19 s on 16 vCPUs (AMD EPYC)."]}}